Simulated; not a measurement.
{"formula": "Tb2Ni2Zn", "space_group": "Immm", "property": "orbital make-up of the electronic states", "method": {"name": "r²SCAN, with Löwdin's projections of the states", "program": "our DFT code", "known_error": "In our tests on 61 crystals, our DFT code and VASP agreed within 0.05 eV on a centre and 1 point on a share nine times in ten, but another choice of orbitals often changes a share by 10 to 60% of itself, and typically moves a centre by 0.1 eV, or by 0.3 for an early metal's d and 0.7 for a metal's p."}, "notes": ["Our DFT code projects the states on free atoms' orbitals, made orthogonal by Löwdin's method, and our own script averages over energy, so counts and shares are approximate.", "A shell's centre is the mean energy of the middle 80% of its filled states, over all its element's atoms, and its marks are the means around their 10% and 90% points. Its count includes its share of the bonds, so a formally empty shell has one too.", "In our tests against measurement (in arXiv:1505.05245 and arXiv:2007.11150), r²SCAN put the d states of Zn and Cd 1.6 to 3.2 eV too high.", "Energies are from the Fermi level, and states are counted down to −12 eV, or −17 for Tb 5d and Zn 3d. A shell may have gaps between its marks, so its centre is a mean and needn't be a level. Weight in a distant band can pull a mark far out, and the centre too.", "Densities of states are of both spins, and are converged to about 5%, except beside narrow peaks and in dips. Those at the Fermi level are averaged over about 0.1 eV, so beside a steep edge they take in its tail.", "The rest of the states lies in shells that aren't named, such as most elements' outer s, or in no orbital, as between the atoms. Most metals' empty p shells aren't projected on, so their neighbours' counts and shares take in part of that weight.", "The d shell of Tb is wide enough to take in part of the neighbours' states, so its weight in the filled states and at the Fermi level can be too high.", "The remaining notes are on the crystal's structure and ground state.", "Tb is calculated as trivalent, with its 4f electrons held in the core, so their moment and levels are left out. Its PAW file is pslibrary's, regenerated with an added f projector that was set by agreement with VASP."], "caution": "The crystal's structure or ground state is in some doubt; see the notes after the results.", "structure": {"cell": {"a": 4.225, "b": 5.325, "c": 8.07}, "sites": [["Tb", "4i", 0, 0, 0.298], ["Ni", "4g", 0, 0.2677, 0], ["Zn", "2b", 0, 0.5, 0.5]], "relaxed_in": "r²SCAN", "starting_structure": "a calculated one from the Materials Project"}, "values": {"filled_shells": {"Tb 5d": {"electrons_per_atom": 2.4, "centre_eV": -2.24, "lower_mark_eV": -4.7, "upper_mark_eV": -0.4}, "Ni 3d": {"electrons_per_atom": 8.9, "centre_eV": -2.02, "lower_mark_eV": -2.8, "upper_mark_eV": -1.1}, "Zn 3d": {"electrons_per_atom": 9.9, "centre_eV": -7.33, "lower_mark_eV": -7.4, "upper_mark_eV": -7.3}}, "states_at_the_fermi_level_per_eV_per_atom": 0.57, "mean_states_per_eV_per_atom_in_ranges_from_the_fermi_level": {"−1.5 to 0 eV": 0.78, "−0.3 to 0 eV": 0.51, "0 to 0.3 eV": 0.69, "0 to 1.5 eV": 0.79}, "shares_at_the_fermi_level_percent": {"Tb 5d": 50, "Ni 3d": 26, "the rest": 24}, "states_at_the_fermi_level_per_eV_per_atom_of_its_element": {"Tb 5d": 0.71, "Ni 3d": 0.37, "Zn 3d": 0.01}}, "ground_state": {"method": "r²SCAN", "program": "our DFT code", "energy_above_hull_meV_per_atom": 0, "magnetic_order_without_4f_moments": "none"}, "notes_on_the_results": {"notes": ["Within 1.5 eV of the Fermi level the density of states, per eV and atom and averaged over about 0.1 eV, is highest (1.41) at −1.35 eV. Within 1.5 eV of the Fermi level it is lowest (0.49) at −0.15 eV.", "The remaining notes are on the crystal's structure and ground state.", "Learned potentials relaxed some other structures of this formula and put them higher, and DFT didn't calculate them, so one may still be lower."]}, "run_times": {"this_property": ["Our DFT code, r²SCAN single point with density of states (5 atoms, 11×11×11 k-mesh, 20×20×20 k-mesh for the density of states): 37 s on 16 vCPUs (AMD EPYC)."]}}